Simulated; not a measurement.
{"formula": "Ca3HfRh4", "space_group": "P4/mmm", "property": "plasma frequency and Fermi velocity", "method": {"name": "r²SCAN", "program": "The DFT code and BoltzTraP2 26.3.1", "known_error": "In our tests on 28 metals, its plasma frequencies missed the measured ones by 13% in the median and were mostly too high, most of all in the magnets Fe and FeSn, at 1.7 and 2.6 times the measured."}, "notes": ["BoltzTraP2 interpolated the bands from 144 irreducible k-points. The sums over the Fermi surface are at 300 K, without spin–orbit coupling. The plasma frequency is Drude's, unscreened. All electrons are taken to have one mean free path λ, which isn't calculated. Correlations that make electrons heavier are left out."], "values": {"plasma_frequency_eV": 4.95, "rms_fermi_velocity_1e5_m_per_s": 6.57, "resistivity_times_mean_free_path_1e-16_ohm_m2": 15.0, "lowest_plasma_frequency_eV": 4.81, "highest_plasma_frequency_eV": 5.22, "resistivity_times_mean_free_path_along_best_axis_1e-16_ohm_m2": 14.7, "resistivity_times_mean_free_path_along_worst_axis_1e-16_ohm_m2": 15.6}, "structure": {"cell": {"a": 3.3, "c": 13.904}, "sites": [["Ca", "1a", 0, 0, 0], ["Ca", "2g", 0, 0, 0.2506], ["Hf", "1b", 0, 0, 0.5], ["Rh", "2h", 0.5, 0.5, 0.127], ["Rh", "2h", 0.5, 0.5, 0.394]], "relaxed_in": "r²SCAN", "starting_structure": "a calculated one from the Alexandria database"}, "ground_state": {"method": "r²SCAN", "program": "dft", "energy_above_hull_meV_per_atom": 61, "magnetic_order": "none"}, "notes_on_the_results": {"notes": ["The plasma frequency is 4.81 eV in the ab plane and 5.22 along c, with a root mean square of 4.95. On their own k-mesh, these sums have 0.41 states per eV and atom at the Fermi level.", "The resistivity times λ is 14.7 × 10⁻¹⁶ Ω m² in the ab plane and 15.6 along c, with a harmonic mean of 15.0."]}, "run_times": {"this_property": ["r²SCAN single point with band energies, 2 runs (8 atoms, 288 k-points): 21 s (bands at 63 k-points) and 32 s (bands at 144 k-points) on 4 vCPUs (AMD EPYC).", "r²SCAN single point with band energies (8 atoms, 288 k-points, bands at 320 k-points): 17 s on 16 vCPUs (AMD EPYC).", "BoltzTraP2, band interpolation and Boltzmann transport, 2 runs (8 atoms): 14 s (9 bands, 63 irreducible k-points) and 14 s (10 bands, 144 irreducible k-points) on 4 vCPUs (AMD EPYC).", "Together these used 9.9 vCPU-minutes."]}}